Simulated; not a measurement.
{"formula": "ZnBeTe2", "space_group": "Pmn2_1", "property": "point defect", "of": {"defect": "Te vacancy", "site": ["Te", "2a", 0, 0.8625, 0.229]}, "method": {"name": "DD-RSH-CAM supercell at one k-point, with the atoms held where r²SCAN+rVV10 left them after a search in PBEsol, and corrected for its size", "program": "VASP 6.6.1, with our DFT code for the band gap and the permittivities, and pydefect 0.10.1 for the correction", "known_error": "Seven anion vacancies' levels were 0.2 eV from measured ones on average."}, "notes": ["Charges from +2 to −4 were calculated, in a supercell of 48 atoms whose images lie 10.2 Å apart. There, at one mean-value k-point, away from Γ, VASP relaxed 21 defect structures with PBEsol, and then, with r²SCAN+rVV10, the best at each charge that the defect held. A relaxation stops, often at its first step in the second functional, once it is predicted to gain under 4 meV more in the first or 8 meV in the second, and that gain is counted. One that runs out of steps may have up to 50 meV left. The size correction (after Kumagai and Oba) uses a static permittivity of 9.2 to 9.4 by axis. Of two sites it is on the one that is lowest at a charge of +2, by 0.24 eV in PBEsol. Its other charges were started only there, and on another site its levels may differ.", "VASP then ran DD-RSH-CAM on seven of the defect's structures and on the perfect cell, with the atoms held. Those are the states that were stable in r²SCAN or might become so, and the hybrid hasn't tested any other charge. The valence-band top is the perfect cell's highest level, moved by r²SCAN's step from its k-point to the true top, and the gap of 2.9 eV is DD-RSH-CAM's by our DFT code. These values leave out spin–orbit coupling, which narrows the ground state's gap by 0.25 eV. DD-RSH-CAM's share of exact exchange falls from 100% at short range to 14% at long range, which is the inverse of the crystal's electronic permittivity, and is half way between at 0.4 Å.", "Only the nearest neighbours are listed, so longer bonds may be left out.", "The remaining notes are on the crystal's structure and ground state.", "The gap in r²SCAN+rVV10 is typically 20 to 30% too narrow, by our tests.", "With spin–orbit coupling a gap in r²SCAN+rVV10 is usually too narrow, so it needn't be nearer the real one than the gap without."], "values": {"host_band_gap_eV": 2.87, "stable_charges": [2, 0, -2], "further_charges_may_be_stable": true, "transition_levels": [{"charges": "+2/0", "above_valence_band_eV": 0.9, "below_conduction_band_eV": 1.97}, {"charges": "0/-2", "above_valence_band_eV": 1.91, "below_conduction_band_eV": 0.96}]}, "structure": {"cell": {"a": 4.134, "b": 8.298, "c": 5.859}, "sites": [["Zn", "2a", 0, 0.1342, 0], ["Be", "2a", 0, 0.6169, 0.0014], ["Te", "2a", 0, 0.3887, 0.2672], ["Te", "2a", 0, 0.8625, 0.229]], "relaxed_in": "r²SCAN+rVV10", "starting_structure": "a calculated one from the Alexandria database"}, "ground_state": {"method": "r²SCAN+rVV10", "program": "our DFT code", "energy_above_hull_meV_per_atom": 13, "magnetic_order": "none"}, "notes_on_the_results": {"notes": ["The study in r²SCAN has these doubts. A charge more negative than −2 would be unusual for this defect, and isn't counted. Its last electrons may be trapped on the host's atoms beside it. With the Fermi level at the conduction-band bottom, Zn on Te's site and a distant vacancy of Zn together cost 1.1 eV less, so there this vacancy may turn into such a pair. Whether a charge more negative than −2 is stable isn't known, since that turns on an energy that this method can't give. The hybrid ran only on its structures, so a level beside a charge of −3 isn't settled here either.", "As the Fermi level rises through the gap, the defect's charge goes from +2 to 0, then −2. (+2/0) lies 0.90 eV above the valence-band top and 1.97 eV below the conduction-band bottom. It takes more than one electron at once (negative U), and there the charge +1 lies 0.36 eV higher. (0/−2) lies 1.91 eV above the valence-band top and 0.96 eV below the conduction-band bottom. It takes more than one electron at once, but there the charge −1 lies 0.06 eV higher, so near that a negative U isn't shown.", "Counting from the valence-band top, the study from r²SCAN+rVV10's energies, in HSE06's gap of 2.6 eV, has (+2/0) at 0.63 eV; (0/−2) at 1.56 eV; (−2/−3) at 2.55 eV. That puts (+2/0) 1.99 eV, (0/−2) 1.06 eV and (−2/−3) 0.07 eV below HSE06's conduction-band bottom. Not all of that study's levels are settled.", "At a charge of +2, its nearest Be (at first 2.44 Å away) moves about 0.55 Å outwards, and its 3 nearest Zn (at first 2.61 Å away) move about 0.5 Å outwards. At a charge of 0, its nearest Be (at first 2.44 Å away) moves about 0.4 Å outwards, and its 3 nearest Zn (at first 2.61 Å away) move by up to 0.4 Å outwards and 0.8 Å inwards. At a charge of −2, one Zn atom nearby moves 1.7 Å towards the site, and then has 1 Be at 2.31 Å and 1 Zn at 2.80 Å, while one other Zn atom moves 1.3 Å towards the site."]}, "run_times": {"this_property": ["Our DFT code, r²SCAN DFPT permittivity and Born charges with their ground state (8 atoms, 80 k-points, 350-point k-mesh for the density and further k-points of its own for the field's response): 47 s on 16 vCPUs (AMD EPYC).", "Our DFT code, RPA@r²SCAN dielectric matrix at one q-point with its ground state (8 atoms, 4 k-points, 838 empty bands, 150 eV screening cutoff): 28 s on 16 vCPUs (Intel Xeon).", "Our DFT code, DD-RSH-CAM single point (8 atoms, 64 k-points): 49 s on 16 vCPUs (Intel Xeon).", "Our DFT code, DD-RSH-CAM's screened stand-in single point with band energies (8 atoms, 64 k-points, bands at 1 k-point): 76 s on 16 vCPUs (Intel Xeon).", "Our DFT code, r²SCAN single point, 2 runs (8 atoms): 7 s (48 k-points) and 15 s (210 k-points) on 4 vCPUs (AMD EPYC).", "Our DFT code, r²SCAN single point with band energies, 2 runs (8 atoms, 48 k-points): 13 s (bands at 18 k-points) and 26 s (bands at 87 k-points) on 4 vCPUs (AMD EPYC).", "Our DFT code, HSE06 single point with band energies (8 atoms, 64 k-points, bands at 1 k-point): 46 s on 16 vCPUs (Intel Xeon).", "Our DFT code, r²SCAN single point with band energies (8 atoms, 108 k-points, bands at 4 k-points): 11 s on 4 vCPUs (Intel Xeon).", "Our DFT code, r²SCAN DFPT Γ-point phonons, permittivity and Born charges with their ground state (8 atoms, 80 k-points, 350-point k-mesh for the density and further k-points of its own for the field's response): 74 s on 16 vCPUs (Intel Xeon).", "pydefect, finite-size charge corrections, 29 runs: 1 to 3 s each on 4 vCPUs (AMD EPYC), summing to 70 s.", "Its runs, timed or not, include those on the perfect crystal, and the semilocal search for the defect's structures."]}}